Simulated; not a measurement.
{"formula": "AgI", "space_group": "F-43m", "property": "relaxed structure and ground state", "method": {"name": "r²SCAN+rVV10", "program": "dft", "spin_orbit_shift_from": {"band gap": "r²SCAN+rVV10+SOC", "formation energy": "r²SCAN+rVV10+SOC"}, "in_general": "The crystal is relaxed with density functional theory in a plane-wave PAW code, using r²SCAN+rVV10, with spin. That is r²SCAN, a meta-GGA functional, with the nonlocal rVV10 term for dispersion forces. DFT starts from a learned potential's guess (PET-MAD or PET-OMat) where that lies near the starting structure, and from the starting structure too where the guess goes far. A few collinear magnetic orders are tried wherever a moment survives, and the relaxation keeps the starting symmetry unless such an order lowers it. All this is at 0 K, for perfectly ordered crystals, without zero-point energy, spin–orbit coupling or a Hubbard U."}, "values": {"volume_Å3_per_atom": 34.61, "density_g_per_cm3": 5.63, "formation_energy_eV_per_atom": -0.246, "cohesive_energy_eV_per_atom": 2.56, "band_gap_eV": 1.74, "least_direct_gap_eV": 1.74, "formation_energy_with_spin_orbit_eV_per_atom": -0.231, "band_gap_with_spin_orbit_eV": 1.53, "magnetic_order": "none"}, "structure": {"cell": {"a": 6.518}, "sites": [["Ag", "4a", 0, 0, 0], ["I", "4c", 0.25, 0.25, 0.25]], "relaxed_in": "r²SCAN+rVV10", "starting_structure": "a measured one from the Crystallography Open Database", "before_relaxation": {"space_group": "F-43m", "cell": {"a": 6.499}, "sites": [["Ag", "4a", 0, 0, 0], ["I", "4c", 0.25, 0.25, 0.25]]}}, "measured": ["Measured at an unlisted temperature: a = 6.499 Å (Hull and Keen, Physical Review B, 1999; COD 9011693). The relaxed volume is 0.9% larger."], "notes_on_the_results": {"notes": ["Relaxed AgI: space group F-43m, 2 atoms in the primitive cell, 34.61 Å³ per atom, 5.63 g/cm³", "Neighbours: Ag has 4 I at 2.82 Å [AgI₄ tetrahedron]. I has 4 Ag at 2.82 Å.", "Formation energy: −0.246 eV per atom, from fcc Ag (space group Fm-3m) and solid I₂ (space group Cmce).", "Magnetism: no moments survive from a start with parallel spins.", "Band gap (r²SCAN+rVV10): 1.74 eV, direct, at Γ.", "Band gap in r²SCAN+rVV10, with spin–orbit coupling: 1.53 eV, against 1.74 eV without it. With it the gap is direct, or nearly so.", "In r²SCAN+rVV10 the coupling raises the formation energy by 0.015 eV per atom, to −0.231."]}, "run_times": {"this_calculation": ["r²SCAN+rVV10 single point, 3 runs (2 atoms): from 3 s (5×5×5 k-mesh) to 5 s (8×8×8 k-mesh) on 4 vCPUs, summing to 13 s.", "r²SCAN+rVV10 relaxation (2 atoms, 5×5×5 k-mesh, 7 steps): 12 s on 4 vCPUs (AMD EPYC).", "r²SCAN+rVV10 single point with band energies, 2 runs (2 atoms, 5×5×5 k-mesh): 2 s (bands at 2 k-points) and 3 s (bands at 47 k-points) on 4 vCPUs (AMD EPYC).", "r²SCAN+rVV10+SOC single point with band energies, 2 runs (2 atoms, 5×5×5 k-mesh): 11 s (bands at 6 k-points) and 12 s (with a search for the band edges over many further k-points) on 4 vCPUs.", "Together these used 3.5 vCPU-minutes."]}}